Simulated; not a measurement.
{"formula": "Ba(H2Se)(SeH)2", "space_group": "Pmc2_1", "property": "electric field gradients and quadrupole couplings", "method": {"name": "r²SCAN+rVV10", "program": "dft", "known_error": "In our tests on 74 crystals, 83 quadrupole couplings of various elements lay typically 10% from the measured ones, and within 25% four times in five, though small ones can be far off."}, "notes": ["The gradients are for atoms at rest. Vzz is the tensor's principal value of largest size. A coupling is the size of eQVzz/h, for the isotope's tabulated quadrupole moment Q (Stone, IAEA, INDC(NDS)-0833, 2021). A site's number counts its element's sites in the structure's order.", "Our tests had no ²H.", "The remaining notes are on the crystal's structure and ground state.", "The gap in r²SCAN+rVV10 is typically 20 to 30% too narrow, by our tests."], "caution": "The crystal's structure or ground state is in some doubt; see the notes after the results.", "values": {"sites": {"Ba": {"Vzz_1e21_V_per_m2": -6.33, "asymmetry": 0.75, "Vzz_axis": "along a", "isotope": "137Ba", "quadrupole_coupling_size_MHz": 36.1, "highest_NQR_line_MHz": 19.7}, "H1": {"Vzz_1e21_V_per_m2": 1.78, "asymmetry": 0.01, "isotope": "2H", "quadrupole_coupling_size_MHz": 0.123, "highest_NQR_line_MHz": 0.092}, "H2": {"Vzz_1e21_V_per_m2": 1.73, "asymmetry": 0.02, "isotope": "2H", "quadrupole_coupling_size_MHz": 0.12, "highest_NQR_line_MHz": 0.09}, "H3": {"Vzz_1e21_V_per_m2": 1.24, "asymmetry": 0.12, "isotope": "2H", "quadrupole_coupling_size_MHz": 0.086, "highest_NQR_line_MHz": 0.067}, "Se1": {"Vzz_1e21_V_per_m2": -36.0, "asymmetry": 0.56}, "Se2": {"Vzz_1e21_V_per_m2": 40.5, "asymmetry": 0.08}, "Se3": {"Vzz_1e21_V_per_m2": 37.6, "asymmetry": 0.2}}}, "structure": {"cell": {"a": 4.695, "b": 9.821, "c": 7.045}, "sites": [["Ba", "2a", 0, 0.1762, 0], ["H", "2b", 0.5, 0.1097, 0.4357], ["H", "2b", 0.5, 0.405, 0.2002], ["H", "4c", 0.2235, 0.3885, 0.5126], ["Se", "2a", 0, 0.2785, 0.5077], ["Se", "2b", 0.5, -0.021, 0.768], ["Se", "2b", 0.5, 0.4102, 0.9914]], "relaxed_in": "r²SCAN+rVV10", "starting_structure": "a calculated one from the Open Quantum Materials Database"}, "ground_state": {"method": "r²SCAN+rVV10", "program": "dft", "energy_above_hull_meV_per_atom": 8, "magnetic_order": "none"}, "notes_on_the_results": {"notes": ["The remaining notes are on the crystal's structure and ground state.", "The crystal's relaxation moved far from the starting structure."]}, "run_times": {"this_property": ["r²SCAN+rVV10 single point with electric field gradients (16 atoms, 120 k-points): 41 s on 4 vCPUs (Intel Xeon)."]}}